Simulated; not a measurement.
{"material": "amorphous Zr₀.₉Hf₀.₁O₂ on 3C-SiC", "family": "amorphous insulators on silicon, germanium and other cubic channels", "design": {"channel": "3C-SiC", "host": "Zr", "guest": "Hf", "share": 0.1, "nitrogen": 0}, "what": "one cell of amorphous Zr₀.₉Hf₀.₁O₂", "formula": "Hf3Zr30O66", "method": "Quenched from the melt with the learned potential PET-MAD, which also gave the vibrations, and relaxed with its cell in r²SCAN (our DFT code). The gap with vibrations is from one snapshot, so its difference from the gap at rest is noisy. A gap is at Γ. It passes over one filled level for every 20 anions, and up to as many empty ones that are spread over fewer than ten atoms. The optical permittivity is from r²SCAN in VASP.", "check_against_measurements": {"summary": "This method failed its check, against internal photoemission from one group on 12 channels and photoemission from seven groups on silicon. Between channels, a change in the insulator's conduction edge over the channel's valence edge was 0.68 eV off (root mean square), where 0.5 was allowed and predicting no change gives 0.70. A change of insulator was 0.69 eV off for electrons, against 0.64, and 0.87 for holes, against 0.92. Without silica, both were about twice as far off as predicting no change. Against internal photoemission, the conduction edges of insulators other than silica lay 0.5 eV too low on silicon, on average, and 0.5 eV too high on germanium. Barriers for holes were 0.7 eV too high on average, and Al₂O₃'s and HfO₂'s on silicon 0.9 to 2.3 eV too high. Nine of the alloy channels weren't compared, SiGe among them. The channel's gap, which the barrier for electrons subtracts, is unchecked, as are the density, the permittivity and the bonds.", "properties": {}}, "caveats": ["By our own rule, a cell is partly crystallised if its cations' strongest Bragg peak is over half a perfect crystal's. Glassy ones have 0.15 to 0.4 of it, and some lie between.", "The hybrid's gaps of these glasses can miss those of real films by about 2 eV either way. Silica's is 9.9 eV against a measured 8.9 (Afanas'ev and Stesmans, 2000)."], "quench_ps": 13.8, "partly_crystallised": false, "density_g_cm3": 5.664, "optical_permittivity_zz": 4.465, "gap_ev": {"r2scan": 4.305, "hse06": 5.372, "dielectric_dependent_pbe0": 5.893, "dielectric_dependent_pbe0_with_vibrations": 5.587}, "cations": {"Hf": {"anions_around": 6.333, "median_bond_angstrom": 2.075}, "Zr": {"anions_around": 6.633, "median_bond_angstrom": 2.136}}, "largest_force_left_ev_angstrom": 0.038, "structure_from_learned_potential": {"lattice_angstrom": [[10.84, 0.0, 0.0], [0.0, 10.84, 0.0], [0.0, 0.0, 10.84]], "sites_fractional": [["O", 0.6319, 0.3408, 0.2943], ["Zr", 0.4072, 0.2514, 0.9437], ["Zr", 0.0286, 0.9258, 0.2513], ["Zr", 0.6271, 0.5063, 0.7325], ["O", 0.4615, 0.6817, 0.0489], ["O", 0.4067, 0.4433, 0.0036], ["O", 0.0033, 0.0047, 0.4286], ["Zr", 0.3417, 0.9164, 0.0684], ["Zr", 0.3888, 0.9204, 0.7418], ["Zr", 0.3238, 0.3739, 0.217], ["O", 0.364, 0.6733, 0.4191], ["O", 0.2625, 0.2721, 0.0805], ["Zr", 0.1251, 0.9196, 0.5651], ["Zr", 0.632, 0.006, 0.0009], ["O", 0.0616, 0.3228, 0.709], ["O", 0.2106, 0.531, 0.1682], ["O", 0.4835, 0.0235, 0.1298], ["O", 0.294, 0.795, 0.6146], ["Zr", 0.7526, 0.3366, 0.4298], ["O", 0.2178, 0.5919, 0.7603], ["Zr", 0.8658, 0.9511, 0.7972], ["Hf", 0.0402, 0.737, 0.009], ["O", 0.9265, 0.8643, 0.0954], ["O", 0.2814, 0.2807, 0.8191], ["O", 0.7888, 0.6353, 0.5003], ["O", 0.4542, 0.6293, 0.8053], ["O", 0.0437, 0.1304, 0.9062], ["O", 0.3652, 0.8153, 0.2414], ["O", 0.8426, 0.3094, 0.8909], ["Zr", 0.85, 0.4989, 0.9675], ["O", 0.9937, 0.0337, 0.6677], ["O", 0.6807, 0.6882, 0.7438], ["Zr", 0.6149, 0.7253, 0.9235], ["O", 0.2083, 0.21, 0.5643], ["O", 0.7048, 0.1218, 0.1392], ["O", 0.1941, 0.9944, 0.1668], ["O", 0.6503, 0.5205, 0.9368], ["Zr", 0.3267, 0.5975, 0.9339], ["O", 0.0128, 0.3175, 0.0858], ["O", 0.2687, 0.4644, 0.54], ["O", 0.0222, 0.7594, 0.6128], ["O", 0.2768, 0.9911, 0.4725], ["Zr", 0.1172, 0.3707, 0.5119], ["O", 0.536, 0.5771, 0.5858], ["O", 0.1575, 0.3401, 0.3223], ["O", 0.7352, 0.1486, 0.4003], ["Zr", 0.5658, 0.1559, 0.2683], ["O", 0.4954, 0.0313, 0.3968], ["O", 0.5285, 0.3519, 0.7921], ["Hf", 0.3758, 0.1564, 0.4945], ["O", 0.5519, 0.1346, 0.8894], ["O", 0.7726, 0.3782, 0.0974], ["Zr", 0.6733, 0.7592, 0.5683], ["O", 0.6747, 0.5982, 0.1984], ["O", 0.645, 0.8284, 0.1033], ["O", 0.455, 0.5108, 0.2421], ["O", 0.466, 0.884, 0.9111], ["O", 0.1194, 0.7727, 0.1754], ["O", 0.8899, 0.7946, 0.3234], ["Zr", 0.5944, 0.4379, 0.1169], ["O", 0.9397, 0.5958, 0.1347], ["O", 0.8006, 0.6863, 0.9789], ["O", 0.7721, 0.147, 0.6935], ["O", 0.4997, 0.2744, 0.1203], ["O", 0.2295, 0.7634, 0.9692], ["Zr", 0.8802, 0.3261, 0.7119], ["Zr", 0.5895, 0.2033, 0.7008], ["Zr", 0.8563, 0.2033, 0.0541], ["Zr", 0.4135, 0.8644, 0.4444], ["O", 0.7875, 0.9083, 0.6076], ["Zr", 0.1349, 0.1427, 0.065], ["O", 0.0353, 0.5691, 0.9241], ["O", 0.588, 0.7817, 0.3878], ["Zr", 0.5133, 0.6874, 0.2415], ["O", 0.9172, 0.2572, 0.5261], ["Zr", 0.0312, 0.6155, 0.7396], ["O", 0.1249, 0.8041, 0.403], ["Zr", 0.3531, 0.6089, 0.6123], ["O", 0.2158, 0.9856, 0.7234], ["O", 0.0062, 0.5164, 0.5836], ["Zr", 0.1576, 0.1661, 0.7594], ["O", 0.5122, 0.8582, 0.6101], ["O", 0.6956, 0.8886, 0.859], ["O", 0.2922, 0.0685, 0.9566], ["O", 0.9812, 0.8089, 0.8428], ["O", 0.5323, 0.2493, 0.5341], ["O", 0.8541, 0.5125, 0.7739], ["Zr", 0.9623, 0.6732, 0.4573], ["O", 0.8117, 0.0621, 0.9385], ["O", 0.3888, 0.2374, 0.3287], ["O", 0.8917, 0.417, 0.3423], ["Zr", 0.7999, 0.7387, 0.1667], ["Zr", 0.0265, 0.444, 0.2204], ["Hf", 0.2185, 0.677, 0.2941], ["O", 0.7167, 0.3791, 0.6194], ["O", 0.9765, 0.0951, 0.1671], ["O", 0.438, 0.0851, 0.6733], ["O", 0.0862, 0.5673, 0.368], ["Zr", 0.8585, 0.0736, 0.5232]]}, "structure_after_r2scan": {"lattice_angstrom": [[10.836, -0.158, -0.061], [-0.158, 10.832, 0.385], [-0.061, 0.385, 10.827]], "sites_fractional": [["O", 0.6265, 0.3458, 0.2946], ["Zr", 0.4066, 0.2617, 0.9354], ["Zr", 0.0343, 0.9189, 0.2528], ["Zr", 0.653, 0.5114, 0.7208], ["O", 0.4849, 0.658, 0.0425], ["O", 0.404, 0.4489, 0.9766], ["O", 0.0045, 0.9906, 0.4257], ["Zr", 0.3339, 0.931, 0.0597], ["Zr", 0.3944, 0.8915, 0.7356], ["Zr", 0.3125, 0.3696, 0.219], ["O", 0.3675, 0.6684, 0.4135], ["O", 0.2544, 0.2777, 0.0747], ["Zr", 0.1256, 0.9037, 0.5647], ["Zr", 0.6272, 0.0068, 0.0082], ["O", 0.0711, 0.2891, 0.7158], ["O", 0.1988, 0.5291, 0.1694], ["O", 0.4711, 0.0335, 0.1252], ["O", 0.2786, 0.7816, 0.6044], ["Zr", 0.739, 0.3304, 0.4373], ["O", 0.2184, 0.5805, 0.7648], ["Zr", 0.8843, 0.9832, 0.8245], ["Hf", 0.0398, 0.7421, 0.0045], ["O", 0.9292, 0.8654, 0.0931], ["O", 0.2991, 0.275, 0.7938], ["O", 0.7618, 0.6165, 0.5356], ["O", 0.4325, 0.6935, 0.7989], ["O", 0.0372, 0.1008, 0.9008], ["O", 0.3688, 0.8105, 0.2212], ["O", 0.8572, 0.3165, 0.8992], ["Zr", 0.8482, 0.5033, 0.9683], ["O", 0.0047, 0.0253, 0.6638], ["O", 0.6704, 0.703, 0.7381], ["Zr", 0.6203, 0.7346, 0.9129], ["O", 0.2244, 0.1992, 0.5715], ["O", 0.6933, 0.1204, 0.1504], ["O", 0.1909, 0.0045, 0.1645], ["O", 0.6521, 0.5262, 0.9228], ["Zr", 0.3247, 0.6113, 0.9293], ["O", 0.0034, 0.3232, 0.1025], ["O", 0.2636, 0.4623, 0.5466], ["O", 0.0154, 0.7377, 0.5875], ["O", 0.2825, 0.9959, 0.4892], ["Zr", 0.1238, 0.35, 0.5251], ["O", 0.5252, 0.5679, 0.6], ["O", 0.1483, 0.3364, 0.3316], ["O", 0.7434, 0.153, 0.3985], ["Zr", 0.5603, 0.1658, 0.2663], ["O", 0.4902, 0.0324, 0.3926], ["O", 0.5464, 0.3551, 0.7831], ["Hf", 0.3921, 0.1499, 0.5061], ["O", 0.5538, 0.1464, 0.8978], ["O", 0.7587, 0.3842, 0.0965], ["Zr", 0.6663, 0.7755, 0.5553], ["O", 0.6729, 0.5957, 0.2068], ["O", 0.6444, 0.8287, 0.1102], ["O", 0.4416, 0.5095, 0.2362], ["O", 0.4674, 0.8966, 0.9192], ["O", 0.1204, 0.7739, 0.1711], ["O", 0.8971, 0.7679, 0.3275], ["Zr", 0.5792, 0.4574, 0.1057], ["O", 0.9388, 0.5957, 0.1316], ["O", 0.7993, 0.6918, 0.9794], ["O", 0.7932, 0.1416, 0.7091], ["O", 0.491, 0.2874, 0.12], ["O", 0.2326, 0.7698, 0.9682], ["Zr", 0.8962, 0.3283, 0.7162], ["Zr", 0.6057, 0.2015, 0.7127], ["Zr", 0.8419, 0.2127, 0.0713], ["Zr", 0.3898, 0.8662, 0.4249], ["O", 0.7759, 0.9196, 0.578], ["Zr", 0.1211, 0.1494, 0.0623], ["O", 0.0337, 0.578, 0.9239], ["O", 0.5866, 0.7845, 0.3784], ["Zr", 0.5153, 0.6886, 0.2413], ["O", 0.9238, 0.2631, 0.523], ["Zr", 0.0352, 0.6125, 0.7356], ["O", 0.1708, 0.8263, 0.3861], ["Zr", 0.3501, 0.6059, 0.6098], ["O", 0.224, 0.9597, 0.7282], ["O", 0.0015, 0.488, 0.6026], ["Zr", 0.1782, 0.1383, 0.7656], ["O", 0.4974, 0.8463, 0.5885], ["O", 0.7052, 0.9053, 0.8628], ["O", 0.2758, 0.0841, 0.9464], ["O", 0.9868, 0.8236, 0.8402], ["O", 0.5579, 0.2432, 0.5322], ["O", 0.8568, 0.521, 0.7735], ["Zr", 0.9257, 0.6216, 0.4568], ["O", 0.8055, 0.0749, 0.9614], ["O", 0.3851, 0.2423, 0.3384], ["O", 0.876, 0.4567, 0.3602], ["Zr", 0.8012, 0.7354, 0.1646], ["Zr", 0.0212, 0.4487, 0.2325], ["Hf", 0.2179, 0.6734, 0.2922], ["O", 0.7294, 0.3696, 0.6266], ["O", 0.9713, 0.0926, 0.1705], ["O", 0.4591, 0.0704, 0.681], ["O", 0.0865, 0.569, 0.3758], ["Zr", 0.8736, 0.0735, 0.5204]]}, "run_times": ["r²SCAN and HSE06 on the channel's crystal in our DFT code (8 atoms): 9 s on 16 vCPUs (AMD EPYC).", "melt, quench and vibrations of the glass with PET-MAD, 6 runs (99 atoms): 2,124 to 2,845 s each on 4 vCPUs (AMD EPYC).", "r²SCAN relaxation of the glass in our DFT code, 6 runs (99 atoms): 138 to 307 s each on 16 vCPUs (AMD EPYC).", "levels of the glass in our DFT code, once with HSE06 and twice with dielectric-dependent PBE0, 6 runs (99 atoms): 221 to 571 s each on 16 vCPUs (AMD EPYC, Intel Xeon).", "melt and quench of the insulator on the channel with PET-MAD, 10 runs (231 atoms): 583 to 1,008 s each on 16 vCPUs (AMD EPYC, Intel Xeon).", "r²SCAN relaxation of the stack in our DFT code, 10 runs (231 atoms): 74 to 255 s each on 16 vCPUs (AMD EPYC, Intel Xeon)."]}